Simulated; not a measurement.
{"property": "migration barrier of a dopant or an impurity", "host": "SiGe", "host_structure": "ordered zinc-blende", "guest": "Na", "defect": "interstitial Na", "charge": 1, "unpaired_electrons": 0, "choice_of_charge": "Only this charge was tried. It needn't be the stable one at a given Fermi level.", "definition": "The highest point of the lowest path that was found on which the guest can travel without end in at least one direction, counted from the defect's lowest form (a form is a relaxed local minimum), at a fixed charge and spin. As for diffusion in equilibrium, the path needn't pass through that form, though a guest that starts there has to get out of it first. The guest may take a host atom's site while that atom stays beside it (within 3.3 Å for the lowest form, unless the path has a lower one, and about 4.7 Å on the way, or 0.3 Å more in the larger cell). It leaves out the energy to form the defect, and any trapping at others.", "method": "Plane-wave PAW DFT in our DFT code, on the host's r²SCAN lattice, with the supercell fixed and all atoms free. Forms were relaxed from many starts and joined by climbing-image elastic bands, in r²SCAN at 420 eV, in 64 sites with 2×2×2 k-points. The search then went on from its low forms and hops in 216 sites with one mean-value k-point. In all it took 41 relaxations and 10 bands in r²SCAN. r²SCAN's barrier is from single points on the deciding structures, at 520 eV with 2×2×2 k-points. HSE06's adds to each of those the change from r²SCAN to HSE06 in the 64-site cell, where both relaxed the forms and the bands. HSE06 had no search of its own. The barrier has no spin polarisation. Single points at 420 eV, with the searches' k-points, then tested the lowest form and the highest saddle against r²SCAN's triplet and, if that lay under 2.5 eV above, against a start with opposite spins. Warnings about magnetism can come from those. A charged cell has a uniform background, and no correction, which would nearly cancel in a barrier. There is no zero-point, thermal, spin–orbit or added dispersion term.", "known_errors": "Against measured barriers of interstitials, r²SCAN missed 13 in covalent semiconductors, mostly silicon, by 0.11 eV on average (at worst 0.75 too low); 5 of H, Li and He in TiO₂, SnO₂ and In₂O₃ by 0.42 eV on average (at worst 1.15 too low); and 10 loosely measured ones, most in nitrides, by 0.43 eV on average (at worst 1.15 too low). HSE06 did about as well. None was of a halogen or in HfO₂, ZrO₂ or Al₂O₃, and a measured barrier can include trapping or be along a harder direction. The search can miss a lower form or path. A second one, with other random starts and twice the effort, moved 3 of 97 barriers by over 0.1 eV. VASP, on the same structures, came within 0.02 eV of 18 r²SCAN barriers of closed-shell defects in hosts with a gap, on average, and 0.11 at worst.", "migration_barrier_eV": {"r2SCAN": 1.1, "HSE06": 1.09}, "r2SCAN_barrier_is_for_travel": "in all three dimensions", "directions": {"about": "These are r²SCAN's as relaxed, and those by extent count from form A. Directions and planes are in the conventional cell, and stand for their equivalents, which together may span more dimensions than one path does. All but the lowest had a lighter search, and so are upper bounds.", "r2SCAN_barriers_by_extent_of_travel_eV": {"in all three dimensions": 1.1}}, "path": {"about": "Structures and energies here are r²SCAN's as relaxed, before the final single points, and energies count from form A. A letter stands for all of a form's copies by symmetry, and a hop may be taken either way. Up to five of the lowest forms are listed, with those on the path. Other atoms than those named may lie well off their sites.", "forms": {"A": {"r2SCAN_energy_eV": 0.0, "is": "Na between the sites. Nearest to the guest are 4 Ge at 2.55 Å and 6 Si at 2.83 Å."}, "B": {"r2SCAN_energy_eV": 0.02, "is": "Na between the sites. Nearest to the guest are 4 Si at 2.55 Å and 6 Ge at 2.83 Å."}}, "hops": [{"hop": 1, "between": ["A", "B"], "largest_moves": "Na by 2.4 Å", "r2SCAN_energies_along_it_eV": [0.0, 0.49, 1.1, 0.82, 0.21, 0.02], "is_the_highest": true}], "a_sequence_of_hops_that_repeats": [1, 1], "at_the_highest_saddle": "Nearest to the guest are 3 Ge at 2.50 Å and 3 Si at 2.50 Å."}, "r2SCAN_as_relaxed_by_sites_in_the_supercell_eV": {"64": 1.13, "216": 1.1, "64, for the larger cell's form and saddle": 1.13}, "structures": {"about": "The cells are the host's r²SCAN ones. The atoms are those within 4.5 Å of the guest, in Å from it, as r²SCAN relaxed them. The saddle needn't lie beside the lowest form.", "space_group": "F-43m (216)", "conventional_cell_ang": [[5.545, 0.0, 0.0], [0.0, 5.545, 0.0], [0.0, 0.0, 5.545]], "supercell_ang": [[0.0, 0.0, 16.635], [16.635, 0.0, 0.0], [0.0, 16.635, 0.0]], "lowest_form": ["Na 0.00 0.00 0.00", "Ge -1.47 -1.47 -1.47", "Ge -1.47 1.47 1.47", "Ge 1.47 -1.47 1.47", "Ge 1.47 1.47 -1.47", "Si 0.00 0.00 -2.83", "Si 0.00 2.83 0.00", "Si 2.83 0.00 0.00", "Si -2.83 0.00 0.00", "Si 0.00 -2.83 0.00", "Si 0.00 0.00 2.83"], "highest_saddle": ["Na 0.00 0.00 0.00", "Ge -2.24 -0.78 -0.78", "Ge 0.78 -0.78 2.24", "Si 2.24 0.78 0.78", "Si -0.78 0.78 -2.24", "Ge 0.78 2.25 -0.78", "Si -0.78 -2.25 0.78", "Ge -2.04 2.04 2.04", "Si 2.05 -2.04 -2.05", "Ge 0.67 -3.49 -0.67", "Ge 3.49 -0.67 -0.67", "Ge 0.67 -0.67 -3.49", "Si -0.67 3.49 0.67", "Si -0.67 0.67 3.49", "Si -3.49 0.67 0.67"]}, "warnings_in_any_run_including_those_set_aside": {"cutoff_below_recommended": "The cutoff of 420 eV is below the recommended 500 eV.", "neb_end_point": "The first end point is at least 0.017 eV higher than another geometry on the same side of the energy maximum, so the barrier from this end point is underestimated.", "lost_moment": "An atom or the cell lost its initial magnetic moment."}, "run_times": ["a first look at one charge, with several r²SCAN relaxations side by side, in our DFT code (65 atoms): 495 s on 16 vCPUs (AMD EPYC).", "a stretch of the search, which is many r²SCAN relaxations and elastic bands, in our DFT code, 3 runs (65 to 217 atoms): 313 to 1,617 s each on 16 vCPUs (AMD EPYC).", "r²SCAN single point, in our DFT code, 2 runs (65 atoms): 44 to 47 s each on 16 vCPUs (AMD EPYC).", "r²SCAN single point, at the higher cutoff and on the finer mesh, in our DFT code, 3 runs (217 atoms): 290 to 407 s each on 16 vCPUs (AMD EPYC).", "relaxations in r²SCAN and then in HSE06, in our DFT code, 2 runs (65 atoms): 153 to 180 s each on 16 vCPUs (AMD EPYC).", "elastic bands in r²SCAN and then in HSE06, with their ends' relaxations, in our DFT code (65 atoms): 973 s on 16 vCPUs (AMD EPYC).", "HSE06 single point, in our DFT code (65 atoms): 155 s on 16 vCPUs (AMD EPYC).", "r²SCAN single points that test a closed shell against spin-polarised states, in our DFT code (217 atoms): 700 s on 16 vCPUs (AMD EPYC).", "r²SCAN and HSE06 single points that test a closed shell against spin-polarised states, in our DFT code, 2 runs (65 atoms): 709 to 898 s each on 16 vCPUs (AMD EPYC)."]}